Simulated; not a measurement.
{"formula": "CsAuCl4", "space_group": "C2/c", "property": "band gap under pressure", "method": {"name": "r²SCAN+rVV10, from cells of slightly less and more volume with the shape and atoms relaxed, at 0 K", "program": "dft", "known_error": "In our tests of r²SCAN on nine mostly stiff crystals without moments, the gap's dE/d ln V was on average 1.0 eV from the measured one and its dE/dP 7 meV per GPa, though a soft crystal's error per GPa can be many times that."}, "notes": ["The slopes leave out spin–orbit coupling, which can change them.", "The remaining notes are on the crystal's structure and ground state.", "In our tests on compounds of Rh, Ir, Pd, Pt or Au with oxygen or a halogen, the gap in r²SCAN+rVV10 was typically 30 to 50% narrower than HSE06's, which may itself be too wide."], "caution": "Some of these results are doubtful; see the notes after them.", "values": {"gap_slope_with_pressure_meV_per_GPa": -42.9, "gap_slope_with_log_volume_eV": 0.54, "least_direct_gap_slope_with_log_volume_eV": 1.65, "hydrostatic_bulk_modulus_GPa": 12.7}, "structure": {"cell": {"a": 13.476, "b": 6.176, "c": 9.123, "beta": 107.97}, "sites": [["Cs", "4e", 0, 0.158, 0.25], ["Au", "4c", 0.25, 0.25, 0], ["Cl", "8f", 0.0782, 0.3471, 0.9414], ["Cl", "8f", 0.2172, 0.0507, 0.6283]], "relaxed_in": "r²SCAN+rVV10", "starting_structure": "a calculated one from the Materials Project"}, "ground_state": {"method": "r²SCAN+rVV10", "program": "dft", "energy_above_hull_meV_per_atom": 0, "band_gap_eV": 2.0, "band_gap_with_spin_orbit_eV": 1.97, "magnetic_order": "none"}, "notes_on_the_results": {"notes": ["With 2% less and more volume (steps of 0.02 in ln V), and the shape and atoms relaxed, the pressure changes by +0.27 and −0.24 GPa, which is a bulk modulus of 12.7 GPa. Each 1% of volume changes a by −0.16%, b by 0.31% and c by 0.84%, and the angles too.", "The r²SCAN+rVV10 gap changes by −10 meV when squeezed and by +12 meV when stretched, so dE/d ln V is 0.54 eV and dE/dP is −42.9 meV per GPa.", "The least direct gap changes by −34 meV when squeezed and by +32 meV when stretched, so its dE/d ln V is 1.65 eV and its dE/dP is −130.0 meV per GPa.", "A slope of under 1 eV in the volume is within the method's error, so even its sign is unsure.", "The remaining notes are on the crystal's structure and ground state.", "Learned potentials relaxed some other structures of this formula and put them higher, and DFT didn't calculate them, so one may still be lower."]}, "run_times": {"this_property": ["r²SCAN+rVV10 relaxation in a fixed cell, 9 runs (12 atoms, 120 k-points): from 13 s (1 step) to 23 s (4 steps) on 16 vCPUs (AMD EPYC), summing to 2.5 min.", "r²SCAN+rVV10 single point with band energies, 3 runs (12 atoms, 30 k-points, bands at 51 k-points): 9 to 11 s each on 16 vCPUs (AMD EPYC), summing to 30 s.", "Together these used 48 vCPU-minutes."]}}